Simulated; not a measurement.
{"formula": "Sr2Pt3Al4Ge", "space_group": "P-4m2", "property": "relaxed structure and formation energy", "method": {"name": "r²SCAN", "program": "our DFT code", "known_error": "On alloys and other crystals with few anions or none in our tests, it missed measured formation enthalpies by 0.05 eV per atom and volumes by 1.5% on average. Its competing phases and elements may have used any of our builds. Put on one zero, their energies agreed within 0.13 meV per atom in nine of ten, but about one magnetic run in fifty ended in another state."}, "notes": ["A learned potential took the relaxation's first steps, and DFT finished it. No distortion of lower symmetry was looked for, except any that an order of spins or orbitals brings, so the crystal may be unstable against one.", "The values with spin–orbit coupling rest on a further run, with no atom moved. All the others leave it out. In our tests on six compounds, our DFT code and VASP differed by 0.01 eV per atom on average in the coupling's effect on the formation energy.", "The hull is built from a list of measured and predicted phases of these elements, in the same method. Most of those were relaxed by a learned potential and then loosely by DFT, which in a few left the potential's cell as it was.", "In our tests the cohesive energies of 22 transition metals missed by 0.4 eV per atom on average, and a compound carries its elements' errors in proportion.", "The states at the Fermi level are averaged over about 0.1 eV.", "A label such as Pt1 counts that element's sites, in the structure's order.", "The formation energy is relative to fcc Sr (ferromagnetic in r²SCAN, unlike the real metal; the moments lower that metal by about 8 meV per Sr atom), fcc Pt, fcc Al and diamond Ge.", "Our list of phases has no other structure of this formula, so none was compared."], "structure": {"cell": {"a": 4.381, "c": 10.419}, "sites": [["Sr", "2g", 0, 0.5, 0.2464], ["Pt", "1a", 0, 0, 0], ["Pt", "2g", 0, 0.5, 0.6248], ["Al", "1c", 0.5, 0.5, 0.5], ["Al", "1d", 0, 0, 0.5], ["Al", "2g", 0, 0.5, 0.8673], ["Ge", "1b", 0.5, 0.5, 0]], "relaxed_in": "r²SCAN", "before_relaxation": {"source": "a calculated one from the Alexandria database", "space_group": "P-4m2", "cell": {"a": 4.411, "c": 10.48}, "sites": [["Sr", "2g", 0, 0.5, 0.2457], ["Pt", "1a", 0, 0, 0], ["Pt", "2g", 0, 0.5, 0.625], ["Al", "1c", 0.5, 0.5, 0.5], ["Al", "1d", 0, 0, 0.5], ["Al", "2g", 0, 0.5, 0.8678], ["Ge", "1b", 0.5, 0.5, 0]]}}, "values": {"formation_energy_eV_per_atom": -0.9, "energy_above_hull_meV_per_atom": 87, "cohesive_energy_eV_per_atom": 4.79, "band_gap_eV": 0.0, "states_at_fermi_level_per_eV_per_atom": 0.49, "unenhanced_sommerfeld_coefficient_mJ_per_K2_per_mol_of_atoms": 1.15, "density_g_per_cm3": 7.81, "volume_Å3_per_atom": 20.0, "magnetic_order": "none", "formation_energy_with_spin_orbit_eV_per_atom": -0.884, "band_gap_with_spin_orbit_eV": 0.0, "states_at_fermi_level_with_spin_orbit_per_eV_per_atom": 0.43, "dimensions_of_bonding": 3, "is_polar": false, "nearest_neighbours_Å": {"Pt–Al": 2.53, "Al–Ge": 2.59, "Sr–Al": 3.32}, "neighbours": {"Sr": "8 Al (4 at 3.32 and 4 at 3.43 Å), 6 Pt (2 at 3.37 and 4 at 3.38 Å) and 2 Ge at 3.37 Å", "Pt1": "4 Al at 2.59 Å, 4 Ge at 3.10 Å and 4 Sr at 3.37 Å [distorted cuboctahedron]", "Pt2": "5 Al (1 at 2.53 and 4 at 2.55 Å) and 4 Sr at 3.38 Å", "Al1 and Al2": "4 Pt at 2.55 Å, 4 Al at 3.10 Å and 4 Sr at 3.43 Å", "Al3": "3 Pt (1 at 2.53 and 2 at 2.59 Å), 2 Ge at 2.59 Å and 4 Sr at 3.32 Å", "Ge": "4 Al at 2.59 Å, 4 Pt at 3.10 Å and 4 Sr at 3.37 Å [distorted cuboctahedron]"}, "lowest_mixture_of_other_formulas": [{"formula": "SrPt2Al2", "space_group": "I4/mmm", "share_of_atoms": 0.333, "formation_energy_eV_per_atom": -1.071, "structure_is_from": "OQMD"}, {"formula": "SrPt3Al5", "space_group": "Pnma", "share_of_atoms": 0.3, "formation_energy_eV_per_atom": -1.017, "structure_is_by_analogy": true}, {"formula": "SrGe", "space_group": "Cmcm", "share_of_atoms": 0.2, "formation_energy_eV_per_atom": -0.721, "structure_is_from": "the Materials Project"}, {"formula": "Pt2Al3", "space_group": "P-3m1", "share_of_atoms": 0.167, "formation_energy_eV_per_atom": -1.083, "structure_is_from": "the Materials Project"}], "energy_above_that_mixture_meV_per_atom": 87}, "notes_on_the_results": {"notes": ["No lower state came from starting with parallel spins."]}, "run_times": {"relaxation_and_ground_state": ["The learned potential PET-MAD, first guess at the structure, which DFT may not use (10 atoms): 13 s on 4 vCPUs (AMD EPYC).", "Our DFT code, r²SCAN single point, 5 runs (10 atoms): from 11 s (192 k-points, light settings) to 25 s (192 k-points, spin-polarised, light settings) on 4 vCPUs (AMD EPYC), summing to 1.7 min.", "Our DFT code, r²SCAN relaxation, 2 runs (10 atoms): 13 s (196 k-points, 6 steps) and 15 s (432 k-points, 5 steps) on 16 vCPUs (AMD EPYC).", "Our DFT code, r²SCAN single point with band energies (10 atoms, 256 k-points, bands at 115 k-points): 13 s on 16 vCPUs (AMD EPYC).", "Our DFT code, r²SCAN single point with density of states (10 atoms, 147 k-points, 1,176-point k-mesh for the density of states): 10 s on 16 vCPUs (AMD EPYC).", "Our DFT code, r²SCAN+SOC single point with density of states (10 atoms, 147 k-points, 1,176-point k-mesh for the density of states): 35 s on 16 vCPUs (AMD EPYC).", "Together these used 31 vCPU-minutes."]}}